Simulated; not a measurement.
{"formula": "MgZnO2", "space_group": "Pmc2_1", "property": "a dopant's or impurity's charge states, levels and formation energy", "of": {"defect": "Fe on Mg's site"}, "series": ["Guests on Mg's site in MgZnO2 (Pmc2_1)", "Fe on Mg's site in different crystals"], "results": {"r²SCAN": {"method": {"name": "r²SCAN supercell at one k-point, searched from several starting structures in PBEsol, corrected for its size, and set against HSE06's band edges, with the energies of the states that are stable or nearly so from a larger supercell of 160 atoms", "program": "VASP 6.6.1 for the supercells and the alignment of the band edges, and our DFT code for the host's permittivities, gap in HSE06 and competing phases, with our own scripts for the search, the relaxations and the size correction", "known_error": "As it's run here, against 45 measured levels of 3d metals on a site (19 in Si or Ge), this method was 0.21 eV off on average, or 17% of the gap (101% at worst), and mostly too high, where guessing mid-gap is 24% off. Any that it didn't find in the gap (8) count as at its edge. That missed our pass mark, since it often mistook the change from one guest to another. As it's run here, 30 levels of 3d metals were 0.19 eV from measured ones on average, or 22% of their mean depth, and mostly too high. Any that it didn't find in the gap (1) count as at its edge. The tests of the method as it's run here weren't blind: the calculation, and our rules for which values count, were refined after results on those cases had been seen, though nothing was fitted to them. With earlier builds and no larger supercell, a blind test passed our mark on 28 levels of Ti to Cu, nearly all in tetrahedral semiconductors, whose depths were 0.18 eV from measured ones on average (21% of the mean depth), though both in gaps of over 3.5 eV were 0.8 eV too high. Formation energies were checked only for 8 interstitial 3d metals in Si, and were 0.43 eV (16%) from measured ones on average, and mostly too low.", "formation_energies": "They are VASP's, all lowered by 0.19 eV, which is our DFT code's difference from it on single points at a charge of +1, each with its own elements. That is because VASP's PAW files here are lighter."}, "values": {"host_band_gap_in_HSE06_eV": 3.87, "stable_charges": [1, 0], "transition_levels": [{"charges": "+1/0", "above_valence_band_eV": 3.3, "below_conduction_band_eV": 0.56}], "formation_energy_with_fermi_level_at_valence_band_top_eV": {"+1": -2.92, "0": 0.38}, "formation_energy_with_fermi_level_in_mid_gap_eV": -0.99, "growth_for_these_energies": {"favours_the_defect": "most", "chemical_potentials_from_elements_at_0_K_eV": {"Fe": 0.0, "Mg": -3.06}, "in_equilibrium_with": ["the phases into which the crystal would decompose, in its place", "elemental Fe", "solid Fe₃O₄ from the Materials Project", "solid MgO from the Materials Project"]}, "unpaired_electrons": {"+1": 5, "0": 4}, "capture_of_a_carrier": {"charge_before": 0, "captures": "hole", "zero_phonon_line_eV": 3.3, "relaxation_energy_eV": 0.91, "mean_phonon_energy_meV": 65, "huang_rhys_factor": 14.0, "classical_barrier_to_nonradiative_capture_eV": 1.56, "emission_peak_if_radiative_eV": 2.39, "emission_width_at_300_K_eV": 0.62}}, "bader_charges": {"method": "Bader's partition of r²SCAN's density in our DFT code, on VASP's structures and spins, in units of e. They are usually much smaller than formal charges.", "by_the_cell's_charge": {"+1": {"guest": 1.75, "atom_that_it_replaces": 1.74, "nearest_neighbours": [{"element": "O", "count": 4, "mean_charge": -1.36, "in_the_perfect_crystal": -1.5}]}, "0": {"guest": 1.34, "atom_that_it_replaces": 1.74, "nearest_neighbours": [{"element": "O", "count": 4, "mean_charge": -1.41, "in_the_perfect_crystal": -1.5}]}}}, "second_code": {"method": "Our DFT code repeated the stable states in r²SCAN as single points on VASP's structures and spins, with its own PAW files and its own energies of the elements. It then searched each for a lower electronic state, with the spin free and the atoms held. The structures, the band edges, any change in a larger supercell and any hydrogen-like estimate are taken from the first calculation, so those aren't checked.", "levels_above_valence_band": {"(+1/0)": {"VASP_eV": 3.3, "dft_eV": 3.37, "difference_as_percent_of_the_gap": 1.8}}, "formation_energy_from_the_elements_in_mid_gap": {"VASP_eV": 2.26, "dft_eV": 2.07, "difference_as_percent": -8.5}, "search_by_charge": {"+1": "It found no state more than 0.05 eV lower.", "0": "It found no state more than 0.05 eV lower."}}}, "HSE06": {"method": {"name": "HSE06 supercell at one k-point, with the atoms relaxed from where r²SCAN left them after a search in PBEsol, and corrected for its size, with r²SCAN's changes of energy in a larger supercell of 160 atoms", "program": "Our DFT code, after the semilocal runs in VASP 6.6.1, with our own scripts for the search, the relaxations and the size correction", "known_error": "As it's run here, against 45 measured levels of 3d metals on a site (19 in Si or Ge), this method was 0.18 eV off on average, or 16% of the gap (101% at worst), where guessing mid-gap is 24% off. Any that it didn't find in the gap (7) count as at its edge. That missed our pass mark, since it often mistook the change from one guest to another. As it's run here, 30 levels of 3d metals were 0.18 eV from measured ones on average, or 21% of their mean depth. Any that it didn't find in the gap (5) count as at its edge. The tests of the method as it's run here weren't blind: the calculation, and our rules for which values count, were refined after results on those cases had been seen, though nothing was fitted to them."}, "values": {"host_band_gap_eV": 3.87, "stable_charges": [1, 0], "transition_levels": [{"charges": "+1/0", "above_valence_band_eV": 3.03, "below_conduction_band_eV": 0.83}], "capture_of_a_carrier": {"charge_before": 0, "captures": "hole", "zero_phonon_line_eV": 3.03, "relaxation_energy_eV": 1.07, "mean_phonon_energy_meV": 68, "huang_rhys_factor": 15.7, "classical_barrier_to_nonradiative_capture_eV": 0.91, "emission_peak_if_radiative_eV": 1.97, "emission_width_at_300_K_eV": 0.68}}}, "DD-RSH-CAM": {"method": {"name": "DD-RSH-CAM supercell at one k-point, with the atoms relaxed from where r²SCAN left them after a search in PBEsol, and corrected for its size, with r²SCAN's changes of energy in a larger supercell of 160 atoms", "program": "Our DFT code, after the semilocal runs in VASP 6.6.1, with our own scripts for the search, the relaxations and the size correction", "known_error": "As it's run here, against 42 measured levels of 3d metals on a site (19 in Si or Ge), this method was 0.23 eV off on average, or 19% of the gap (89% at worst), where guessing mid-gap is 24% off. Any that it didn't find in the gap (7) count as at its edge. That missed our pass mark, since it often mistook the change from one guest to another. It gave no value for 3 more. As it's run here, 27 levels of 3d metals were 0.44 eV from measured ones on average, or 51% of their mean depth. We count that as a miss. Any that it didn't find in the gap (7) count as at its edge. It gave no value for 3 more, which may be the harder ones. The tests of the method as it's run here weren't blind: the calculation, and our rules for which values count, were refined after results on those cases had been seen, though nothing was fitted to them."}, "values": {"host_band_gap_eV": 5.73, "stable_charges": [1, 0], "transition_levels": [{"charges": "+1/0", "above_valence_band_eV": 4.65, "below_conduction_band_eV": 1.08}], "capture_of_a_carrier": {"charge_before": 0, "captures": "hole", "zero_phonon_line_eV": 4.65, "relaxation_energy_eV": 1.3, "mean_phonon_energy_meV": 70, "huang_rhys_factor": 18.6, "classical_barrier_to_nonradiative_capture_eV": 2.15, "emission_peak_if_radiative_eV": 3.35, "emission_width_at_300_K_eV": 0.76}}}}, "agreement": "The functionals r²SCAN, HSE06 and DD-RSH-CAM agree that this defect can turn positive (a donor level), and that it is stable at a charge of +1 and 0. A level counts here however deep it is, and needn't dope the crystal. The one level that can be compared is (+1/0): r²SCAN, HSE06 and DD-RSH-CAM put it 85%, 78% and 81% of the way up their gaps, and differ by 7% of the gap. These results aren't independent: the hybrids start from r²SCAN's structures and spins, or from each other's, and try no other charge, and r²SCAN takes HSE06's band edges.", "formation_energy_from_the_elements_in_mid_gap": {"about": "The guest comes from its element at 0 K, and any atom that it replaces returns to its own, so no compound limits their chemical potentials. The Fermi level is in the middle of HSE06's gap, and each method has its own lowest charge there. The elements have r²SCAN's structures and magnetic orders in each method, but for weak moments and moves worth under 0.05 eV, and any change that r²SCAN found in a larger supercell is added in each. Unless it's noted otherwise, the r²SCAN and rev-vdW-DF2 values are VASP's, shifted by our DFT code's difference from it on single points in r²SCAN. The HSE06 value comes from the same code and supercells as its levels, with no dispersion forces. The rev-vdW-DF2 value comes from single points in VASP on r²SCAN's structures and spins, at each charge within 0.5 eV of the lowest in r²SCAN. HSE06's and rev-vdW-DF2's formation energies haven't been checked against measurements. HSE06's value rests on elemental Fe, and a hybrid is poorly suited to a magnetic metal.", "r²SCAN": {"program": "VASP, shifted towards our DFT code", "charge": 1, "energy_eV": 2.07}, "HSE06": {"program": "our DFT code", "charge": 1, "energy_eV": 1.37, "by_charge_with_fermi_level_at_valence_band_top_eV": {"+1": -0.57, "0": 2.46}}, "rev-vdW-DF2": {"program": "VASP, shifted towards our DFT code", "charge": 1, "energy_eV": 2.6}, "agreement": {"on_the_sign": "they agree", "spread_eV": 1.23, "spread_as_percent_of_the_mean_size": 61}}, "explaining_quantities": {"about": "These are for the first supercell, and the charges that came out stable, except those whose energy is only an estimate. Each functional relaxes from the last one's structure, and stops once it's predicted to gain under 8 meV more (16 in r²SCAN, after its first step), so distances may be a few hundredths of an Å off its own minimum, or still the last one's. One k-point can split bonds that should be equal, by as much as 6% for a soft centre in a narrow gap, and so a splitting of that size doesn't show a real distortion. A guest's move off its site may be false too. Orbitals are Kohn–Sham ones at the supercell's one k-point, which misses the band edges, and count from that functional's own valence-band top with no correction for the cell's charge, so they aren't transition levels. The nearest atoms needn't all be bonded.", "host_band_edges_on_r²SCAN's_structure_with_the_mean_potentials_aligned": {"r²SCAN": {"valence_band_top_eV": 0.0, "conduction_band_bottom_eV": 2.66}, "HSE06": {"valence_band_top_eV": -0.92, "conduction_band_bottom_eV": 2.95}}, "host_static_permittivity_in_r²SCAN_principal_values": [6.5, 6.9, 7.7], "r²SCAN": {"moments_and_shares": "within VASP's atomic spheres", "nearest_atoms_of_the_replaced_atom_Å": {"O": [1.96, 1.96, 1.97, 1.97]}, "by_charge": {"+1": {"no_atom_moved_in_this_functional": true, "nearest_atoms_Å": {"O": [1.89, 1.89, 1.89, 1.9]}, "guest_off_its_site_Å": 0.02, "largest_move_of_a_host_atom_Å": 0.07, "the_cell's_moment_μB": 5, "moment_on_the_guest_μB": 4.02, "highest_filled_orbital": {"eV": -0.08, "percent_on_the_guest": 5}, "lowest_empty_orbital": {"eV": 2.39, "percent_on_the_guest": 87}}, "0": {"nearest_atoms_Å": {"O": [1.98, 1.99, 2.03, 2.04]}, "guest_off_its_site_Å": 0.05, "largest_move_of_a_host_atom_Å": 0.07, "the_cell's_moment_μB": 4, "moment_on_the_guest_μB": 3.55, "highest_filled_orbital": {"eV": 3.12, "percent_on_the_guest": 92}, "lowest_empty_orbital": {"eV": 3.47, "percent_on_the_guest": 2}}}}, "HSE06": {"moments_and_shares": "Hirshfeld's and Voronoi's, in our DFT code", "nearest_atoms_of_the_replaced_atom_Å": {"O": [1.96, 1.96, 1.97, 1.98]}, "by_charge": {"+1": {"nearest_atoms_Å": {"O": [1.89, 1.89, 1.9, 1.9]}, "guest_off_its_site_Å": 0.01, "largest_move_of_a_host_atom_Å": 0.08, "the_cell's_moment_μB": 5, "moment_on_the_guest_μB": 4.15, "highest_filled_orbital": {"eV": -0.09, "percent_on_the_guest": 2}, "lowest_empty_orbital": {"eV": 4.3, "percent_on_the_guest": 82}}, "0": {"nearest_atoms_Å": {"O": [1.98, 2.0, 2.02, 2.05]}, "guest_off_its_site_Å": 0.03, "largest_move_of_a_host_atom_Å": 0.05, "the_cell's_moment_μB": 4, "moment_on_the_guest_μB": 3.62, "highest_filled_orbital": {"eV": 2.52, "percent_on_the_guest": 84}, "lowest_empty_orbital": {"eV": 4.71, "percent_on_the_guest": 2}}}}, "DD-RSH-CAM": {"moments_and_shares": "Hirshfeld's and Voronoi's, in our DFT code", "nearest_atoms_of_the_replaced_atom_Å": {"O": [1.96, 1.96, 1.96, 1.97]}, "by_charge": {"+1": {"nearest_atoms_Å": {"O": [1.89, 1.89, 1.89, 1.89]}, "guest_off_its_site_Å": 0.01, "largest_move_of_a_host_atom_Å": 0.08, "the_cell's_moment_μB": 5, "moment_on_the_guest_μB": 4.39, "highest_filled_orbital": {"eV": -0.14, "percent_on_the_guest": 0}, "lowest_empty_orbital": {"eV": 6.5, "percent_on_the_guest": 2}}, "0": {"nearest_atoms_Å": {"O": [2.0, 2.01, 2.03, 2.06]}, "guest_off_its_site_Å": 0.04, "largest_move_of_a_host_atom_Å": 0.07, "the_cell's_moment_μB": 4, "moment_on_the_guest_μB": 3.73, "highest_filled_orbital": {"eV": 2.01, "percent_on_the_guest": 82}, "lowest_empty_orbital": {"eV": 6.59, "percent_on_the_guest": 2}}}}}, "structure": {"host": {"relaxed_in": "r²SCAN", "relaxed_by": "our DFT code", "cell": {"a": 3.265, "b": 5.614, "c": 5.153}, "sites": [["Mg", "2a", 0, 0.1706, 0], ["Zn", "2b", 0.5, 0.333, 0.5002], ["O", "2a", 0, 0.1638, 0.6163], ["O", "2b", 0.5, 0.3324, 0.1146]], "starting_structure": "an ordered model of a disordered alloy, made by putting other elements into a structure from the Materials Project or the Crystallography Open Database and relaxing it with the learned potential PET-OMat"}, "defect_in_r²SCAN": {"supercell_vectors_Å": [[-6.529, 5.614, 5.153], [-6.529, 5.614, -5.153], [-6.529, -5.614, 5.153]], "the_16_nearest_atoms_from_the_guest_by_charge_Å": {"+1": [["O", 1.57, 0.89, 0.58], ["O", -1.57, 0.89, 0.58], ["O", 0.0, -1.8, 0.58], ["O", 0.0, -0.02, -1.9], ["O", 0.0, -0.03, 3.18], ["Mg", 0.0, -1.92, -2.57], ["Zn", 1.66, 0.94, -2.58], ["Zn", -1.67, 0.94, -2.58], ["Mg", 0.0, -1.9, 2.59], ["Zn", 1.63, 0.92, 2.62], ["Zn", -1.63, 0.92, 2.62], ["Zn", 1.62, 2.83, 0.0], ["Zn", -1.62, 2.83, 0.0], ["Mg", 3.27, 0.0, 0.01], ["Mg", -3.27, 0.0, 0.01], ["Zn", 1.67, -2.83, 0.0]], "0": [["O", 1.67, 0.91, 0.54], ["O", -1.7, 0.86, 0.59], ["O", -0.05, -1.94, 0.58], ["O", 0.02, -0.06, -2.04], ["Zn", 1.61, 0.87, 2.54], ["O", -0.02, -0.07, 3.16], ["Zn", -1.65, 0.88, 2.58], ["Zn", -1.64, 0.88, -2.59], ["Zn", -1.64, 2.75, -0.02], ["Mg", -0.01, -1.94, 2.55], ["Zn", 1.62, 2.79, -0.04], ["Zn", 1.65, 0.89, -2.63], ["Mg", -0.01, -1.94, -2.59], ["Mg", 3.27, -0.05, -0.04], ["Zn", 1.61, -2.86, -0.03], ["Mg", -3.3, -0.05, -0.04]]}}}, "notes": {"on all the methods": ["Charges from +2 to −2 were calculated, in a supercell of 64 atoms whose images lie 10.0 Å apart. There, at one mean-value k-point, away from Γ, VASP relaxed 45 defect structures with PBEsol, and then, with r²SCAN, the best at each charge that the defect held. A relaxation stops, often at its first step in the second functional, once it is predicted to gain under 4 meV more in the first or 8 meV in the second (16 after its first step), and that gain is counted. One that runs out of steps may have up to 50 meV left. The size correction (after Kumagai and Oba) uses a static permittivity of 6.5 to 7.7 by axis. Of the structures in PBEsol, 8 began from random distortions, at charges of +1 and 0. Where PBEsol left other forms near the best there, the lowest few were relaxed in r²SCAN too. Last, one in PBEsol began from the best structure of a nearby charge. That stage found no clearly lower state that is counted.", "An electron that might trap itself beside it wasn't sought.", "Only the nearest neighbours are listed, so longer bonds may be left out.", "Every value leaves out spin–orbit coupling, which in r²SCAN hardly changes the host's gap.", "The host was relaxed with its symmetry kept. On a coarser k-mesh that both codes took, VASP's gap with the supercell's PAW files differs from our DFT code's in HSE06 by −0.040 eV (−1.0%), and in DD-RSH-CAM by −0.059 eV (−1.0%). The conduction-band bottom is set by our DFT code's gap, so depths below it from VASP's cells would change by as much against VASP's own.", "DD-RSH-CAM's share of exact exchange comes from the electronic permittivity in r²SCAN, and wasn't made self-consistent. Fitted to the screening in the random-phase approximation on r²SCAN's bands, its inverse range is 1.39 Å⁻¹.", "The search can still miss a lower structure. In 91 settled defects of a random sample, twelve further random starting structures at each charge that they held lowered the least energy at some Fermi level by over 0.1 eV in 11, in r²SCAN's first supercell. The median of those falls was 0.4 eV (17% of the gap), and the largest 1.9 eV. Counting unstable charges too, 27 of 424 states fell by over 0.1 eV. This record's values include no such further random structures.", "To scale any error here, 0.1 eV is 2.6% of this crystal's gap in HSE06. The tests and other runs of ours that the methods' notes cite mostly used earlier builds of the programs."], "on r²SCAN": ["Aligned by the mean electrostatic potential, HSE06's valence-band top lies 0.92 eV below r²SCAN's, and its conduction-band bottom 0.29 eV above r²SCAN's, whose gap is 2.66 eV with the supercell's settings. Unless it is said below, a deep level stays put while those edges move, so its depth changes by that edge's shift.", "With r²SCAN, VASP also relaxed the states that are stable or nearly so in a larger supercell, of 160 atoms whose images lie 13.1 Å apart, and corrected them likewise. That changed their energies by −0.02 eV at +1 and −0.02 eV at 0. The results include those changes, while the structures and the relaxation that follows a capture are the first cell's. Any other charge takes the change of the nearest one that was repeated. Counting from the valence-band top, the first cell alone gave (+1/0) at 3.30 eV.", "At a charge of 0, with four unpaired electrons and 93% of the atoms' spin on one Fe, it has 4 O at 1.98 to 2.04 Å, where Mg had 4 O at 1.97 Å. At a charge of +1, with five unpaired electrons and 84% of the atoms' spin on one Fe, it has 4 O at 1.89 Å, where Mg had 4 O at 1.97 Å.", "These energies put the crystal 51 meV per atom above its competing phases of other formulas, so it is taken as level with them, which narrows the chemical potentials' range or fixes them.", "At a charge of 0 the defect can capture a hole from the valence-band top, which frees 3.30 eV. The atoms then move, by 1.4 amu^½ Å in mass-weighted distance, and give 0.91 eV to phonons, so the emission peaks at 2.39 eV. Of that relaxation, 0.31 eV is the correction for the cell's size, mostly for the ions' polarisation beyond it. The motion and its forces are only those within the cell. By the forces that set off that motion, the phonons' mean energy is 65 meV, and so the Huang–Rhys factor is 14. That makes the band 0.57 eV wide at half its height in the cold, and 0.62 eV at 300 K. The two states' parabolas cross 1.6 eV up, which is the classical barrier to capture without light. Any error in HSE06's gap passes into these energies. Stiff modes rule the phonons' mean energy, so the Huang–Rhys factor is a lower bound. This isn't the light of a transition within Fe's own d or f shells, which wasn't calculated. In our tests of an earlier version of this method in GaN, emission peaks were 0.15 to 0.9 eV too low, or 4 to 26% of its gap.", "At a charge of +2 at least one starting structure didn't settle, or moved atoms too far out for this cell, and is left out. Where Fe has a partly filled d or f shell, its levels are less sure, since r²SCAN misplaces such a shell.", "No formation energy is given at a charge of −2, where the spin that lay lowest in PBEsol had some of its charge in a band, so that the one that was kept may be an excited state.", "O₂ is taken as no richer than at 1000 K and 1 bar, and all else is at 0 K. With the Fermi level less than 2.92 eV above the valence-band top its energy is below zero, so it would form until it had pushed the Fermi level back. No growth is in equilibrium with so unstable a crystal. ", "HSE06 often makes so wide a gap too narrow, by a few tenths of an eV or, in the widest, by over 2 eV, so levels may lie further from one edge or both than is given, and one just inside the true gap may be missed. The edges' error also passes into the formation energies of charged states, and of those with a shallow or localised carrier.", "The chemical potentials rest on energies at 0 K in r²SCAN, by our DFT code, of the elements, the host and any competing phases, each relaxed within its symmetry and searched for lower magnetic states in small cells. Those phases were picked from lists of known and predicted crystals by earlier calculations and learned potentials' estimates, so one may have been missed. Unmeasured cells that seem to be only the host with a little of the guest weren't counted."], "on HSE06": ["Our DFT code then relaxed the perfect cell and four of the defect's structures in HSE06, on the same lattice. The perfect cell's atoms moved by up to 0.01 Å, which gained 0.01 eV, and the defect's structures were given the same moves beforehand. The valence-band top and the gap of 3.87 eV are HSE06's by our DFT code for the crystal's own cell, whose atoms were relaxed likewise, but on a k-mesh and with its symmetry kept. That hardly changed the gap.", "At each structure's end our DFT code searched for a lower electronic state, with the net spin free. The atoms were held in that search, so it can miss a state that is lower only once they have moved. At a charge of −2 it found a state 0.52 eV lower, with a net moment of 4.0 μB, which isn't counted, since a carrier is in a band or a wide orbital there, which gains too much by exchange with itself in so small a cell.", "With r²SCAN, VASP also relaxed the states that are stable or nearly so in a larger supercell, of 160 atoms whose images lie 13.1 Å apart, and corrected them likewise. That changed their energies by −0.02 eV at +1 and −0.02 eV at 0. HSE06 wasn't run in that cell, and its energies at those charges are given the same changes. Any other charge takes the change of the nearest one that was repeated.", "As the Fermi level rises through the gap, the defect's charge goes from +1 to 0. (+1/0) lies 3.03 eV above the valence-band top and 0.83 eV below the conduction-band bottom. No negative state was found to be stable in the gap.", "Counting from the valence-band top, the study from r²SCAN's energies, in the same gap, has (+1/0) at 3.30 eV.", "At a charge of 0, with four unpaired electrons and 91% of the atoms' spin on one Fe, it has 4 O at 1.98 to 2.05 Å, where Mg had 4 O at 1.97 Å. At a charge of +1, with five unpaired electrons and 83% of the atoms' spin on one Fe, it has 4 O at 1.89 Å, where Mg had 4 O at 1.97 Å.", "The defect's own relaxation in HSE06 gained 0.01 eV at +1, 0.02 eV at 0 and 0.03 eV at −2.", "At a charge of 0 the defect can capture a hole from the valence-band top, which frees 3.03 eV. The atoms then move, by 1.3 amu^½ Å in mass-weighted distance, and give 1.07 eV to phonons, so the emission peaks at 1.97 eV. Of that relaxation, 0.35 eV is the correction for the cell's size, mostly for the ions' polarisation beyond it. The motion and its forces are only those within the cell. By the forces that set off that motion, the phonons' mean energy is 68 meV, and so the Huang–Rhys factor is 16. That makes the band 0.63 eV wide at half its height in the cold, and 0.68 eV at 300 K. The two states' parabolas cross 0.91 eV up, which is the classical barrier to capture without light. Any error in HSE06's gap passes into these energies. Stiff modes rule the phonons' mean energy, so the Huang–Rhys factor is a lower bound. This isn't the light of a transition within Fe's own d or f shells, which wasn't calculated. This hybrid's light, as it's calculated here, wasn't checked against measurement.", "At a charge of +2 at least one starting structure didn't settle, or moved atoms too far out for this cell, and is left out. Where Fe has a partly filled d or f shell, its levels are less sure, since its starting structures and spins come from semilocal functionals, and a hybrid too can misplace such a shell.", "HSE06 often makes so wide a gap too narrow, by a few tenths of an eV or, in the widest, by over 2 eV, so levels may lie further from one edge or both than is given, and one just inside the true gap may be missed."], "on DD-RSH-CAM": ["Our DFT code then relaxed the perfect cell and four of the defect's structures in DD-RSH-CAM, on the same lattice. The perfect cell's atoms moved by up to 0.01 Å, which gained 0.01 eV, and the defect's structures were given the same moves beforehand. The valence-band top and the gap of 5.73 eV are DD-RSH-CAM's by our DFT code for the crystal's own cell, whose atoms were relaxed likewise, but on a k-mesh and with its symmetry kept. That widened the gap by 0.01 eV. DD-RSH-CAM's share of exact exchange falls from 100% at short range to 30% at long range, which is the inverse of the crystal's electronic permittivity, and is half way between at 0.3 Å.", "At each structure's end our DFT code searched for a lower electronic state, with the net spin free. The atoms were held in that search, so it can miss a state that is lower only once they have moved. At a charge of −2 it found a state 0.92 eV lower, with a net moment of 4.0 μB, which isn't counted, since a carrier is in a band or a wide orbital there, which gains too much by exchange with itself in so small a cell.", "With r²SCAN, VASP also relaxed the states that are stable or nearly so in a larger supercell, of 160 atoms whose images lie 13.1 Å apart, and corrected them likewise. That changed their energies by −0.02 eV at +1 and −0.02 eV at 0. DD-RSH-CAM wasn't run in that cell, and its energies at those charges are given the same changes. Any other charge takes the change of the nearest one that was repeated.", "As the Fermi level rises through the gap, the defect's charge goes from +1 to 0. (+1/0) lies 4.65 eV above the valence-band top and 1.08 eV below the conduction-band bottom. No negative state was found to be stable in the gap.", "Counting from the valence-band top, the study from r²SCAN's energies, in HSE06's gap of 3.9 eV, has (+1/0) at 3.30 eV. That puts (+1/0) 0.57 eV below HSE06's conduction-band bottom.", "At a charge of 0, with four unpaired electrons and 93% of the atoms' spin on one Fe, it has 4 O at 2.00 to 2.06 Å, where Mg had 4 O at 1.97 Å. At a charge of +1, with five unpaired electrons and 88% of the atoms' spin on one Fe, it has 4 O at 1.89 Å, where Mg had 4 O at 1.97 Å.", "The defect's own relaxation in DD-RSH-CAM gained 0.01 eV at +1, 0.03 eV at 0 and 0.19 eV at −2.", "At a charge of 0 the defect can capture a hole from the valence-band top, which frees 4.65 eV. The atoms then move, by 1.4 amu^½ Å in mass-weighted distance, and give 1.30 eV to phonons, so the emission peaks at 3.35 eV. Of that relaxation, 0.38 eV is the correction for the cell's size, mostly for the ions' polarisation beyond it. The motion and its forces are only those within the cell. By the forces that set off that motion, the phonons' mean energy is 70 meV, and so the Huang–Rhys factor is 19. That makes the band 0.71 eV wide at half its height in the cold, and 0.76 eV at 300 K. The two states' parabolas cross 2.2 eV up, which is the classical barrier to capture without light. Any error in DD-RSH-CAM's gap passes into these energies. Stiff modes rule the phonons' mean energy, so the Huang–Rhys factor is a lower bound. This isn't the light of a transition within Fe's own d or f shells, which wasn't calculated. This hybrid's light, as it's calculated here, wasn't checked against measurement.", "At a charge of +2 at least one starting structure didn't settle, or moved atoms too far out for this cell, and is left out. Where Fe has a partly filled d or f shell, its levels are less sure, since its starting structures and spins come from semilocal functionals, and a hybrid too can misplace such a shell.", "In our tests on oxides of Zn, Cd or main-group metals, DD-RSH-CAM's gap was usually wider than the measured one, in nine of them by 0.7 eV on average. So this gap may be too wide, and levels may lie nearer one edge or both than is given."]}, "run_times": ["HSE06 single point, with a search for lower states, in our DFT code, 2 runs (64 atoms): 159 to 223 s each on 8 vCPUs (AMD EPYC).", "HSE06 relaxation, with a search for lower states, in our DFT code, 5 runs (64 atoms): 133 to 2,751 s each on 8 vCPUs (AMD EPYC, Intel Xeon).", "HSE06 band edges of the host in our DFT code (8 atoms): 12 s on 16 vCPUs (AMD EPYC).", "HSE06 relaxation of the host's own cell in our DFT code (8 atoms): 16 s on 8 vCPUs (AMD EPYC).", "HSE06 band edges of the host in our DFT code (8 atoms): 24 s on 8 vCPUs (AMD EPYC).", "DD-RSH-CAM single point, with a search for lower states, in our DFT code, 2 runs (64 atoms): 240 to 336 s each on 8 vCPUs (AMD EPYC).", "DD-RSH-CAM relaxation, with a search for lower states, in our DFT code, 5 runs (64 atoms): 191 to 4,290 s each on 8 vCPUs (AMD EPYC, Intel Xeon).", "DD-RSH-CAM band edges of the host in our DFT code (8 atoms): 14 s on 16 vCPUs (AMD EPYC).", "DD-RSH-CAM relaxation of the host's own cell in our DFT code (8 atoms): 81 s on 8 vCPUs (Intel Xeon).", "DD-RSH-CAM band edges of the host in our DFT code (8 atoms): 54 s on 8 vCPUs (Intel Xeon).", "HSE06 single point of a reference in our DFT code, 2 runs (1 to 2 atoms): 24 to 72 s each on 8 vCPUs (AMD EPYC).", "r²SCAN single point, with a search for lower states, in our DFT code, 3 runs (64 atoms): 29 to 114 s each on 8 vCPUs (AMD EPYC).", "r²SCAN single point of a reference in our DFT code, 2 runs (1 to 2 atoms): 4 to 8 s each on 8 vCPUs (AMD EPYC)."]}